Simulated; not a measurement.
{"formula": "K3Tb2ScS6", "space_group": "C2/m", "property": "effective masses", "method": {"name": "r²SCAN+rVV10 without spin–orbit coupling or phonons, as the bare bands' conductivity masses, averaged over each edge's carriers at 300 K", "program": "Our DFT code and BoltzTraP2 26.3.1", "known_error": "We have no test with 4f electrons in the core, and in our tests against HSE06 with spin–orbit coupling, r²SCAN's mean masses were 8% off for the electrons of 12 semiconductors and 13% off for the holes of nine, which were mostly too light."}, "notes": ["A carrier's mass is the harmonic mean over directions.", "The distance to the next band is the least at one k-point, among the states within 0.1 eV of the edge.", "Real 4f levels, which are left out, can lie within the gap, and then take the place of a band edge.", "Coordinates of k are in the reciprocal axes of the conventional cell.", "The remaining notes are on the crystal's structure and ground state.", "Tb is calculated as trivalent, with its 4f electrons held in the core, so their moment and levels are left out. Its PAW file is pslibrary's, regenerated with an added f projector that was set by agreement with VASP.", "The gap in r²SCAN+rVV10 is usually too narrow, but the 4f levels that are left out, above all Pr's and Tb's, can really lie inside a wide gap, and make the real one narrower still."], "structure": {"cell": {"a": 6.865, "b": 11.891, "c": 7.61, "beta": 107.53}, "sites": [["K", "2a", 0, 0, 0], ["K", "4g", 0, 0.3311, 0], ["Tb", "4h", 0, 0.1664, 0.5], ["Sc", "2d", 0, 0.5, 0.5], ["S", "4i", 0.2471, 0, 0.7016], ["S", "8j", 0.2272, 0.3398, 0.7011]], "relaxed_in": "r²SCAN+rVV10", "starting_structure": "a calculated one from the Alexandria database"}, "values": {"electron_mass_mₑ": 0.64, "electron_masses_by_direction_mₑ": {"along b": 0.55, "at 5° from a": 0.58, "at 5° from the normal to the ab plane": 0.87}, "electron_density_of_states_mass_mₑ": 1.5, "effective_density_of_conduction_states_at_300_K_per_cm3": 4.4e+19, "conduction_bottom_at": "zone-boundary point k = (0, 1, 0)", "distance_to_the_next_conduction_band_eV": 0.39, "hole_mass_mₑ": 0.83, "hole_masses_by_direction_mₑ": {"along a": 0.6, "along b": 0.6, "normal to the ab plane": 3.9}, "hole_density_of_states_mass_mₑ": 1.6, "effective_density_of_valence_states_at_300_K_per_cm3": 5e+19, "valence_top_at": "Γ", "distance_to_the_next_valence_band_eV": 0.0}, "ground_state": {"method": "r²SCAN+rVV10", "program": "our DFT code", "energy_above_hull_meV_per_atom": 9, "magnetic_order_without_4f_moments": "none"}, "notes_on_the_results": {"notes": ["Two bands meet at the valence top, to within 5 meV."]}, "run_times": {"this_property": ["Our DFT code, r²SCAN+rVV10 single point with band energies, 6 runs (12 atoms, 40 k-points): from 11 s (bands at 132 k-points) to 21 s (bands at 320 k-points) on 16 vCPUs (Intel Xeon), summing to 90 s.", "BoltzTraP2, band interpolation and Boltzmann transport (12 atoms, 6 bands, 705 irreducible k-points): 21 s on 4 vCPUs (AMD EPYC).", "Together these used 25 vCPU-minutes."]}}